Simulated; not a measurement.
{"material": "Zr₂Cu on AlGaN₂(0001)", "family": "contacts to nitride semiconductors", "design": {"semiconductor": "AlGaN2", "face": "(0001)", "contact": "Zr2Cu"}, "name": "Zr₂Cu on AlGaN₂(0001)", "semiconductor": "AlGaN2", "semiconductor_face": "(0001)", "contact": "Zr2Cu", "contact_structure": "relaxed from COD 1524981", "contact_space_group": "I4/mmm", "spin": "none, so any magnetic order is left out", "terminating_element": null, "segregated_element": null, "method": "Periodic cells of alternating semiconductor and contact, each with two interfaces and its own orientation of the contact, which takes the strain. The learned potential PET-MAD chose each cell's endings and arrangement. Our DFT code then relaxed all but the semiconductor's middle in r²SCAN (PAW, 480 eV). A barrier joins r²SCAN's Fermi level to the bulk's HSE06 band edges through the electrostatic potential in that middle, with spin–orbit coupling in the valence edge. It is the named face's, and the interface energy is the mean of that face's and the opposite one's. The interface energy is against the bulk semiconductor and the strained contact, whose strain energy is the learned potential's, at the chemical potentials given, which are in the middle of any range that is left free, and against the pure element for any added atoms. That with no reservoir has each cell at the potentials that favour it least, of those that the two crystals allow with the difference between the two mixed elements held as given. A relaxation has settled once its forces are under 0.12 eV/Å and the next step promises under 0.03 eV, or once they are under 0.35 eV/Å and two steps have gained under 0.03 eV.", "check_against_measurements": {"summary": "This method failed its comparison with measurements on such contacts. Against published electron barriers of 13 contacts on GaN and AlN, it was 1.16 eV off (root mean square), though studies of n-type and p-type layers differ by more than that among themselves. Within one study, the difference between two contacts was 1.00 eV off, which is worse than the 0.42 eV of predicting none. AlGaN₂, BN, most compounds and interface energies are unchecked. That comparison came before the search was made to favour stoichiometric faces, and a rerun of most of its cases was still worse than predicting none. The calculated gaps of GaN and AlN are 3.15 and 5.61 eV, against a measured 3.43 (Liu et al., MRS Proceedings) and 6.02 (Physical Review B 82, 075208, 2010). So these values are this method's, and aren't known to be a real contact's.", "properties": {}}, "notes": ["across this face the ordered alloy is a stack of pure planes, and each face is tried with only three of its four endings, so which parent compound's layer the contact meets, and a surplus of up to a plane, needn't be a preference", "on this polar face the barrier is rough, as the potential's slope in the semiconductor's middle is followed in a straight line to the face", "every interface is clean and at 0 K; the search lets the outer 3 to 4 Å of each crystal mix, which for a reactive metal can take up most or all of the contact, as that may be only 11 Å thick", "the search is short and can miss the lowest arrangement, and the barriers have no image lowering or band bending", "the k-mesh is shifted to leave out the zone's centre, so states at a band's very edge aren't sampled; a negative barrier means that the Fermi level lies in the band, and its size is rough", "VASP supplied the band edges' small steps from the k-mesh to the true extrema, and the spin–orbit shift", "the two mixed elements' chemical potentials differ as the energies of formation of AlN and GaN do, or as nearly as the contact allows", "in choosing the cells, any more or less N than a stoichiometric face has was priced at whichever end of the semiconductor's range of chemical potentials favours it least", "AlGaN₂ is an ordered crystal, which stands for the alloy with equal parts", "the search could add or remove outer atoms, so the element that meets the contact needn't be the one that usually ends this face"], "caution": "Some of these results are doubtful; see the notes after them.", "electron_barrier_eV": 1.54, "hole_barrier_eV": 2.65, "hse06_band_gap_eV": 4.18, "interface_energy_J_per_m2": -0.68, "interface_energy_with_no_reservoir_J_per_m2": 0.15, "values_are": "means over the cells", "cells_without_a_result": 0, "barrier_standard_error_eV": 1.27, "barrier_standard_error_is": "from these cells' scatter", "chemical_potentials_against_the_elements_eV": {"Al": -2.6, "Ga": -0.65, "N": -0.65, "Zr": -0.1, "Cu": -0.2}, "cells": [{"contact_face": "(101)", "contact_strains_percent": [-2.2, -6.4], "area_angstrom2": 68.5, "formula": "Al32Cu16Ga30N72Zr42", "electron_barrier_eV": 2.81, "hole_barrier_eV": 1.38, "interface_energy_J_per_m2": -0.84, "rough_electron_barrier_at_the_opposite_face_eV": 0.12, "depth_of_the_deepest_atom_whose_bonding_differs_from_the_bulks_angstrom": 5.1, "k_mesh": [4, 4, 1], "largest_force_eV_per_angstrom": 0.114, "relaxation_settled": true, "thickest_mixed_layer_angstrom": 1.9, "contact_atoms": 58, "contact_atoms_over_3.6_angstrom_from_the_semiconductors": 34, "structure_from_the_learned_potential": {"lattice_angstrom": [[6.291, 0.0, 0.0], [0.0, 10.896, 0.0], [-0.744, 2.658, 37.071]], "species": ["Zr", "Zr", "Zr", "Zr", "Cu", "Cu", "Cu", "Cu", "Zr", "Zr", "Zr", "Zr", "Zr", "Zr", "N", "N", "N", "N", "N", "N", "N", "N", "Zr", "Zr", "Ga", "Ga", "Ga", "Ga", "Ga", "Ga", "N", "N", "N", "N", "N", "N", "N", "N", "Al", "Al", "Al", "Al", "Al", "Al", "Al", "Al", "N", "N", "N", "N", "N", "N", "N", "N", "Ga", "Ga", "Ga", "Ga", "Ga", "Ga", "Ga", "Ga", "N", "N", "N", "N", "N", "N", "N", "N", "Al", "Al", "Al", "Al", "Al", "Al", "Al", "Al", "N", "N", "N", "N", "N", "N", "N", "N", "Ga", "Ga", "Ga", "Ga", "Ga", "Ga", "Ga", "Ga", "N", "N", "N", "N", "N", "N", "N", "N", "Al", "Al", "Al", "Al", "Al", "Al", "Al", "Al", "N", "N", "N", "N", "N", "N", "N", "N", "Ga", "Ga", "Ga", "Ga", "Ga", "Ga", "Ga", "Ga", "Al", "Al", "Al", "Al", "N", "N", "N", "N", "N", "N", "N", "N", "Al", "Al", "Al", "Al", "Zr", "Zr", "N", "N", "N", "N", "Zr", "Zr", "Zr", "Zr", "N", "N", "N", "N", "Zr", "Zr", "Zr", "Zr", "Cu", "Cu", "Cu", "Cu", "Zr", "Zr", "Zr", "Zr", "Zr", "Zr", "Zr", "Zr", "Cu", "Cu", "Cu", "Cu", "Zr", "Zr", "Zr", "Zr", "Zr", "Zr", "Zr", "Zr", "Cu", "Cu", "Cu", "Cu", "Zr", "Zr", "Zr", "Zr"], "cartesian_positions_angstrom": [[1.573, 8.252, -15.016], [4.719, 8.252, -15.019], [3.145, 2.758, -14.849], [6.29, 2.762, -14.848], [1.555, 5.49, -13.768], [4.734, 5.49, -13.768], [-0.008, 9.967, -13.526], [3.146, 9.964, -13.525], [4.72, 1.241, -12.502], [1.574, 1.241, -12.502], [3.155, 7.301, -12.469], [6.3, 7.309, -12.462], [3.142, 4.049, -12.187], [6.288, 4.044, -12.177], [3.147, 0.332, -11.046], [6.292, 0.332, -11.046], [1.572, 7.872, -10.706], [4.718, 7.872, -10.706], [4.718, 2.867, -10.648], [1.573, 2.867, -10.648], [3.144, 5.412, -10.439], [6.29, 5.412, -10.435], [1.574, 9.901, -10.3], [4.72, 9.901, -10.301], [3.146, 1.92, -9.893], [6.291, 1.919, -9.892], [3.144, 7.179, -9.723], [6.289, 7.178, -9.72], [1.573, 4.607, -9.707], [4.716, 4.607, -9.707], [4.719, 9.976, -8.067], [1.573, 9.976, -8.067], [3.146, 1.826, -7.969], [6.292, 1.827, -7.968], [3.146, 7.261, -7.836], [6.292, 7.261, -7.834], [4.718, 4.539, -7.815], [1.574, 4.539, -7.815], [6.291, 10.874, -7.403], [3.146, 10.874, -7.403], [1.573, 8.21, -7.296], [4.718, 8.21, -7.296], [1.573, 2.71, -7.293], [4.718, 2.71, -7.293], [6.291, 5.442, -7.218], [3.146, 5.442, -7.218], [-0.001, -0.002, -5.507], [3.144, -0.002, -5.507], [1.571, 2.71, -5.437], [-0.001, 5.451, -5.382], [4.717, 2.71, -5.438], [3.144, 5.451, -5.382], [1.572, 8.188, -5.437], [4.717, 8.188, -5.437], [4.717, 10.005, -4.763], [1.572, 10.005, -4.763], [-0.001, 1.799, -4.752], [4.717, 4.529, -4.726], [3.144, 1.799, -4.752], [1.572, 4.529, -4.726], [-0.0, 7.28, -4.735], [3.145, 7.28, -4.735], [4.718, 9.988, -2.798], [1.573, 9.988, -2.798], [0.0, 1.816, -2.798], [4.718, 4.54, -2.798], [3.145, 1.816, -2.798], [1.573, 4.54, -2.798], [0.0, 7.264, -2.798], [3.145, 7.264, -2.798], [0.0, 0.0, -2.226], [3.145, 0.0, -2.226], [1.573, 2.724, -2.226], [0.0, 5.448, -2.226], [4.718, 2.724, -2.226], [3.145, 5.448, -2.226], [1.573, 8.172, -2.226], [4.718, 8.172, -2.226], [0.0, 0.0, -0.334], [3.145, 0.0, -0.334], [1.573, 2.724, -0.334], [0.0, 5.448, -0.334], [4.718, 2.724, -0.334], [3.145, 5.448, -0.334], [1.573, 8.172, -0.334], [4.718, 8.172, -0.334], [4.718, 9.988, 0.334], [1.573, 9.988, 0.334], [0.0, 1.816, 0.334], [4.718, 4.54, 0.334], [3.145, 1.816, 0.334], [1.573, 4.54, 0.334], [0.0, 7.264, 0.334], [3.145, 7.264, 0.334], [4.718, 9.988, 2.3], [1.573, 9.988, 2.3], [0.0, 1.816, 2.3], [4.718, 4.54, 2.3], [3.145, 1.816, 2.3], [1.573, 4.54, 2.3], [0.0, 7.264, 2.3], [3.145, 7.264, 2.3], [0.0, 0.0, 2.872], [3.145, 0.0, 2.872], [1.573, 2.724, 2.872], [0.0, 5.448, 2.872], [4.718, 2.724, 2.872], [3.145, 5.448, 2.872], [1.573, 8.172, 2.872], [4.718, 8.172, 2.872], [0.023, 0.049, 4.744], [3.22, 0.007, 4.79], [1.564, 2.676, 4.766], [-0.078, 5.454, 4.792], [4.716, 2.696, 4.788], [3.118, 5.498, 4.744], [1.579, 8.122, 4.764], [4.717, 8.143, 4.786], [4.82, 9.983, 5.498], [1.631, 10.013, 5.363], [0.007, 1.818, 5.518], [4.609, 4.534, 5.497], [3.148, 1.802, 5.467], [1.509, 4.563, 5.363], [-0.006, 7.252, 5.464], [3.137, 7.268, 5.514], [0.889, 9.207, 7.427], [2.308, 3.784, 7.416], [4.627, 8.723, 7.697], [4.841, 3.28, 7.714], [0.036, 7.526, 7.535], [3.113, 2.083, 7.545], [3.296, 7.4, 7.627], [-0.145, 1.938, 7.626], [2.158, 4.844, 8.934], [1.038, 10.28, 8.938], [4.061, 10.192, 8.941], [5.423, 4.755, 8.936], [0.559, 6.015, 8.612], [3.824, 5.842, 8.592], [2.636, 0.555, 8.618], [5.659, 11.28, 8.608], [2.42, 8.208, 9.676], [0.794, 2.749, 9.656], [3.867, 6.807, 10.387], [5.628, 1.351, 10.386], [0.859, 6.874, 10.357], [2.342, 1.413, 10.363], [5.453, 5.388, 11.125], [4.038, 10.83, 11.136], [2.352, 5.337, 11.154], [0.847, 10.783, 11.168], [0.767, 3.827, 11.497], [2.432, 9.272, 11.522], [3.944, 3.915, 11.643], [5.546, 9.355, 11.658], [4.005, 7.972, 12.354], [5.487, 2.533, 12.331], [0.767, 7.952, 12.319], [2.434, 2.511, 12.308], [0.819, 4.618, 13.484], [3.93, 4.668, 13.527], [2.385, 10.072, 13.486], [5.572, 10.119, 13.533], [2.382, 6.545, 14.734], [0.824, 1.126, 14.693], [3.963, 1.093, 14.691], [5.534, 6.519, 14.73], [5.535, 3.574, 15.642], [0.828, 9.007, 15.618], [2.394, 3.573, 15.629], [3.976, 9.009, 15.633], [5.563, 10.968, 16.868], [0.836, 5.427, 16.984], [2.379, 10.963, 16.865], [3.951, 5.43, 16.992], [5.545, 7.52, 17.882], [0.823, 2.122, 17.882], [2.399, 7.531, 17.885], [3.968, 2.11, 17.879], [5.543, 4.422, 19.061], [0.827, 9.934, 18.925], [2.399, 4.414, 19.063], [3.973, 9.938, 18.92], [5.547, 1.15, 19.937], [0.835, 6.497, 19.978], [2.393, 1.15, 19.938], [3.961, 6.495, 19.977], [5.544, 8.455, 21.135], [0.825, 2.97, 21.361], [2.4, 8.459, 21.155], [3.972, 2.969, 21.358]]}, "structure_relaxed_in_r2scan": {"lattice_angstrom": [[6.291, 0.0, 0.0], [0.0, 10.896, 0.0], [-0.758, 2.191, 37.026]], "species": ["Zr", "Zr", "Zr", "Zr", "Cu", "Cu", "Cu", "Cu", "Zr", "Zr", "Zr", "Zr", "Zr", "Zr", "N", "N", "N", "N", "N", "N", "N", "N", "Zr", "Zr", "Ga", "Ga", "Ga", "Ga", "Ga", "Ga", "N", "N", "N", "N", "N", "N", "N", "N", "Al", "Al", "Al", "Al", "Al", "Al", "Al", "Al", "N", "N", "N", "N", "N", "N", "N", "N", "Ga", "Ga", "Ga", "Ga", "Ga", "Ga", "Ga", "Ga", "N", "N", "N", "N", "N", "N", "N", "N", "Al", "Al", "Al", "Al", "Al", "Al", "Al", "Al", "N", "N", "N", "N", "N", "N", "N", "N", "Ga", "Ga", "Ga", "Ga", "Ga", "Ga", "Ga", "Ga", "N", "N", "N", "N", "N", "N", "N", "N", "Al", "Al", "Al", "Al", "Al", "Al", "Al", "Al", "N", "N", "N", "N", "N", "N", "N", "N", "Ga", "Ga", "Ga", "Ga", "Ga", "Ga", "Ga", "Ga", "Al", "Al", "Al", "Al", "N", "N", "N", "N", "N", "N", "N", "N", "Al", "Al", "Al", "Al", "Zr", "Zr", "N", "N", "N", "N", "Zr", "Zr", "Zr", "Zr", "N", "N", "N", "N", "Zr", "Zr", "Zr", "Zr", "Cu", "Cu", "Cu", "Cu", "Zr", "Zr", "Zr", "Zr", "Zr", "Zr", "Zr", "Zr", "Cu", "Cu", "Cu", "Cu", "Zr", "Zr", "Zr", "Zr", "Zr", "Zr", "Zr", "Zr", "Cu", "Cu", "Cu", "Cu", "Zr", "Zr", "Zr", "Zr"], "cartesian_positions_angstrom": [[1.573, 8.473, -14.903], [4.719, 8.469, -14.906], [3.145, 2.99, -14.885], [6.289, 2.991, -14.887], [1.567, 5.588, -13.772], [4.724, 5.587, -13.772], [-0.005, 10.0, -13.242], [3.152, 9.999, -13.243], [4.718, 1.377, -12.546], [1.573, 1.375, -12.547], [3.143, 7.334, -12.393], [6.289, 7.335, -12.39], [3.146, 4.194, -12.194], [6.292, 4.191, -12.192], [3.146, 0.427, -11.155], [6.291, 0.427, -11.156], [1.573, 7.857, -10.63], [4.718, 7.858, -10.629], [4.718, 2.906, -10.625], [1.572, 2.906, -10.626], [3.146, 5.439, -10.366], [6.291, 5.439, -10.365], [1.573, 9.897, -10.393], [4.718, 9.898, -10.392], [3.145, 1.958, -9.938], [6.291, 1.957, -9.938], [3.146, 7.211, -9.672], [6.291, 7.211, -9.671], [1.573, 4.627, -9.693], [4.718, 4.627, -9.693], [4.718, 9.974, -8.08], [1.572, 9.974, -8.08], [3.145, 1.825, -7.974], [6.291, 1.826, -7.974], [3.145, 7.264, -7.783], [6.291, 7.265, -7.782], [4.718, 4.536, -7.779], [1.573, 4.537, -7.779], [6.291, 10.873, -7.442], [3.145, 10.873, -7.442], [1.573, 8.222, -7.293], [4.718, 8.222, -7.293], [1.573, 2.702, -7.31], [4.718, 2.702, -7.31], [6.291, 5.442, -7.213], [3.146, 5.441, -7.213], [-0.0, -0.004, -5.512], [3.145, -0.004, -5.512], [1.572, 2.707, -5.43], [-0.0, 5.451, -5.361], [4.718, 2.707, -5.43], [3.145, 5.451, -5.361], [1.573, 8.193, -5.417], [4.718, 8.193, -5.417], [4.718, 10.01, -4.771], [1.573, 10.01, -4.771], [-0.0, 1.794, -4.762], [4.718, 4.525, -4.73], [3.145, 1.794, -4.762], [1.573, 4.525, -4.73], [-0.0, 7.283, -4.739], [3.145, 7.283, -4.739], [4.718, 9.988, -2.798], [1.573, 9.988, -2.798], [0.0, 1.816, -2.798], [4.718, 4.54, -2.798], [3.145, 1.816, -2.798], [1.573, 4.54, -2.798], [0.0, 7.264, -2.798], [3.145, 7.264, -2.798], [0.0, 0.0, -2.226], [3.145, 0.0, -2.226], [1.573, 2.724, -2.226], [0.0, 5.448, -2.226], [4.718, 2.724, -2.226], [3.145, 5.448, -2.226], [1.573, 8.172, -2.226], [4.718, 8.172, -2.226], [0.0, 0.0, -0.334], [3.145, 0.0, -0.334], [1.573, 2.724, -0.334], [0.0, 5.448, -0.334], [4.718, 2.724, -0.334], [3.145, 5.448, -0.334], [1.573, 8.172, -0.334], [4.718, 8.172, -0.334], [4.718, 9.988, 0.334], [1.573, 9.988, 0.334], [0.0, 1.816, 0.334], [4.718, 4.54, 0.334], [3.145, 1.816, 0.334], [1.573, 4.54, 0.334], [0.0, 7.264, 0.334], [3.145, 7.264, 0.334], [4.718, 9.988, 2.3], [1.573, 9.988, 2.3], [0.0, 1.816, 2.3], [4.718, 4.54, 2.3], [3.145, 1.816, 2.3], [1.573, 4.54, 2.3], [0.0, 7.264, 2.3], [3.145, 7.264, 2.3], [0.0, 0.0, 2.872], [3.145, 0.0, 2.872], [1.573, 2.724, 2.872], [0.0, 5.448, 2.872], [4.718, 2.724, 2.872], [3.145, 5.448, 2.872], [1.573, 8.172, 2.872], [4.718, 8.172, 2.872], [0.035, 0.045, 4.733], [3.225, 0.012, 4.771], [1.573, 2.678, 4.743], [-0.08, 5.459, 4.772], [4.733, 2.7, 4.768], [3.111, 5.493, 4.733], [1.572, 8.125, 4.743], [4.704, 8.147, 4.767], [4.82, 9.99, 5.5], [1.641, 10.016, 5.394], [0.02, 1.819, 5.518], [4.615, 4.541, 5.5], [3.162, 1.811, 5.464], [1.503, 4.566, 5.395], [-0.016, 7.258, 5.463], [3.127, 7.268, 5.515], [0.912, 9.186, 7.449], [2.268, 3.758, 7.444], [4.605, 8.737, 7.714], [4.846, 3.286, 7.72], [-0.006, 7.547, 7.528], [3.157, 2.102, 7.528], [3.262, 7.43, 7.623], [-0.11, 1.974, 7.618], [2.118, 4.835, 8.936], [1.051, 10.276, 8.934], [4.069, 10.225, 8.921], [5.388, 4.779, 8.921], [0.538, 6.042, 8.626], [3.782, 5.875, 8.634], [2.628, 0.591, 8.622], [5.676, 11.317, 8.628], [2.412, 8.252, 9.743], [0.763, 2.802, 9.731], [3.849, 6.817, 10.403], [5.614, 1.37, 10.393], [0.867, 6.894, 10.361], [2.303, 1.445, 10.353], [5.43, 5.401, 11.159], [4.033, 10.85, 11.151], [2.335, 5.359, 11.202], [0.836, 10.807, 11.194], [0.756, 3.856, 11.565], [2.416, 9.31, 11.572], [3.925, 3.932, 11.656], [5.538, 9.384, 11.665], [3.987, 7.962, 12.415], [5.474, 2.507, 12.404], [0.757, 7.946, 12.391], [2.415, 2.491, 12.38], [0.771, 4.652, 13.436], [3.93, 4.708, 13.5], [2.409, 10.15, 13.427], [5.531, 10.202, 13.494], [2.366, 6.512, 14.744], [0.808, 1.108, 14.749], [3.951, 1.098, 14.76], [5.515, 6.506, 14.749], [5.519, 3.588, 15.645], [0.809, 9.008, 15.59], [2.377, 3.576, 15.629], [3.958, 9.014, 15.608], [5.547, 10.87, 17.024], [0.827, 5.287, 17.164], [2.366, 10.864, 17.017], [3.931, 5.288, 17.175], [5.528, 7.451, 17.765], [0.81, 2.069, 17.849], [2.384, 7.468, 17.762], [3.954, 2.058, 17.852], [5.528, 4.247, 19.172], [0.809, 9.746, 18.972], [2.383, 4.246, 19.177], [3.956, 9.749, 18.971], [5.531, 0.977, 19.851], [0.817, 6.411, 19.761], [2.38, 0.976, 19.852], [3.953, 6.411, 19.763], [5.532, 8.206, 21.12], [0.81, 2.686, 21.404], [2.386, 8.202, 21.125], [3.956, 2.686, 21.406]]}}, {"contact_face": "(101)", "contact_strains_percent": [-2.2, -6.4], "area_angstrom2": 68.5, "formula": "Al32Cu16Ga31N72Zr41", "electron_barrier_eV": 0.27, "hole_barrier_eV": 3.91, "interface_energy_J_per_m2": -0.51, "rough_electron_barrier_at_the_opposite_face_eV": 1.3, "depth_of_the_deepest_atom_whose_bonding_differs_from_the_bulks_angstrom": 5.6, "k_mesh": [4, 4, 1], "largest_force_eV_per_angstrom": 0.12, "relaxation_settled": true, "thickest_mixed_layer_angstrom": 1.9, "contact_atoms": 57, "contact_atoms_over_3.6_angstrom_from_the_semiconductors": 36, "structure_from_the_learned_potential": {"lattice_angstrom": [[6.291, 0.0, 0.0], [0.0, 10.896, 0.0], [1.581, -3.024, 37.17]], "species": ["Zr", "Zr", "Zr", "Zr", "Cu", "Cu", "Cu", "Cu", "Zr", "Zr", "Zr", "Zr", "Zr", "Zr", "Zr", "Zr", "N", "N", "N", "N", "N", "N", "N", "N", "Ga", "Ga", "Ga", "Ga", "Ga", "Ga", "Ga", "N", "N", "N", "N", "N", "N", "N", "N", "Al", "Al", "Al", "Al", "Al", "Al", "Al", "Al", "N", "N", "N", "N", "N", "N", "N", "N", "Ga", "Ga", "Ga", "Ga", "Ga", "Ga", "Ga", "Ga", "N", "N", "N", "N", "N", "N", "N", "N", "Al", "Al", "Al", "Al", "Al", "Al", "Al", "Al", "N", "N", "N", "N", "N", "N", "N", "N", "Ga", "Ga", "Ga", "Ga", "Ga", "Ga", "Ga", "Ga", "N", "N", "N", "N", "N", "N", "N", "N", "Al", "Al", "Al", "Al", "Al", "Al", "Al", "Al", "N", "N", "N", "N", "N", "N", "N", "N", "Ga", "Ga", "Ga", "Ga", "Ga", "Ga", "Ga", "Ga", "Al", "Al", "Al", "N", "N", "N", "N", "Al", "Al", "N", "N", "N", "N", "Al", "Al", "Al", "Zr", "N", "N", "N", "N", "Zr", "Zr", "Zr", "Zr", "N", "N", "N", "N", "Zr", "Zr", "Zr", "Zr", "Cu", "Cu", "Cu", "Cu", "Zr", "Zr", "Zr", "Zr", "Zr", "Zr", "Zr", "Zr", "Cu", "Cu", "Cu", "Cu", "Zr", "Zr", "Zr", "Zr", "Zr", "Zr", "Zr", "Zr", "Cu", "Cu", "Cu", "Cu", "Zr", "Zr", "Zr", "Zr"], "cartesian_positions_angstrom": [[3.106, 4.75, -15.005], [6.304, 4.748, -15.005], [4.711, 9.786, -14.794], [1.565, 10.019, -14.739], [4.702, 2.759, -14.36], [1.566, 2.533, -14.241], [2.937, 7.665, -14.357], [6.489, 7.664, -14.354], [1.571, 6.268, -12.434], [4.721, 0.92, -12.472], [4.716, 6.342, -12.518], [3.144, 3.61, -12.191], [6.292, 3.61, -12.192], [1.576, 0.851, -12.131], [3.1, 9.13, -12.059], [0.05, 9.132, -12.054], [1.572, 7.947, -10.84], [3.293, 0.1, -10.838], [6.141, 0.099, -10.84], [6.276, 5.437, -10.636], [3.158, 5.437, -10.636], [4.716, 8.161, -10.617], [4.716, 2.734, -10.592], [1.57, 2.72, -10.558], [3.11, 7.262, -9.823], [0.035, 7.262, -9.823], [1.572, 4.56, -9.803], [-0.013, 1.742, -9.801], [3.156, 1.743, -9.8], [4.717, 10.059, -9.812], [4.718, 4.559, -9.803], [3.141, 7.259, -7.926], [0.006, 7.259, -7.926], [4.718, 10.001, -7.927], [6.287, 1.809, -7.91], [3.15, 1.809, -7.911], [1.573, 4.544, -7.908], [4.718, 4.541, -7.906], [1.572, 9.99, -7.828], [1.572, 8.243, -7.318], [3.09, 10.856, -7.308], [0.055, 10.856, -7.308], [4.718, 8.182, -7.322], [1.573, 2.71, -7.305], [4.718, 2.71, -7.296], [3.144, 5.458, -7.292], [6.292, 5.458, -7.292], [-0.014, 0.007, -5.425], [3.157, 0.007, -5.425], [1.571, 2.725, -5.443], [-0.002, 5.448, -5.437], [4.717, 2.73, -5.438], [3.145, 5.448, -5.437], [1.571, 8.153, -5.431], [4.717, 8.172, -5.455], [4.717, 9.995, -4.749], [1.572, 9.988, -4.774], [-0.003, 1.809, -4.749], [4.717, 4.54, -4.747], [3.147, 1.809, -4.749], [1.572, 4.539, -4.749], [0.002, 7.271, -4.75], [3.142, 7.271, -4.75], [4.718, 9.988, -2.798], [1.573, 9.988, -2.798], [0.0, 1.816, -2.798], [4.718, 4.54, -2.798], [3.145, 1.816, -2.798], [1.573, 4.54, -2.798], [0.0, 7.264, -2.798], [3.145, 7.264, -2.798], [0.0, 0.0, -2.226], [3.145, 0.0, -2.226], [1.573, 2.724, -2.226], [0.0, 5.448, -2.226], [4.718, 2.724, -2.226], [3.145, 5.448, -2.226], [1.573, 8.172, -2.226], [4.718, 8.172, -2.226], [0.0, 0.0, -0.334], [3.145, 0.0, -0.334], [1.573, 2.724, -0.334], [0.0, 5.448, -0.334], [4.718, 2.724, -0.334], [3.145, 5.448, -0.334], [1.573, 8.172, -0.334], [4.718, 8.172, -0.334], [4.718, 9.988, 0.334], [1.573, 9.988, 0.334], [0.0, 1.816, 0.334], [4.718, 4.54, 0.334], [3.145, 1.816, 0.334], [1.573, 4.54, 0.334], [0.0, 7.264, 0.334], [3.145, 7.264, 0.334], [4.718, 9.988, 2.3], [1.573, 9.988, 2.3], [0.0, 1.816, 2.3], [4.718, 4.54, 2.3], [3.145, 1.816, 2.3], [1.573, 4.54, 2.3], [0.0, 7.264, 2.3], [3.145, 7.264, 2.3], [0.0, 0.0, 2.872], [3.145, 0.0, 2.872], [1.573, 2.724, 2.872], [0.0, 5.448, 2.872], [4.718, 2.724, 2.872], [3.145, 5.448, 2.872], [1.573, 8.172, 2.872], [4.718, 8.172, 2.872], [-0.002, -0.037, 4.795], [3.145, -0.015, 4.802], [1.574, 2.693, 4.766], [-0.003, 5.476, 5.002], [4.714, 2.692, 4.766], [3.143, 5.45, 4.741], [1.598, 8.216, 4.762], [4.685, 8.217, 4.763], [4.706, 10.02, 5.513], [1.582, 10.02, 5.51], [-0.001, 1.77, 5.418], [4.633, 4.468, 5.358], [3.144, 1.775, 5.447], [1.653, 4.469, 5.358], [-0.004, 7.44, 5.324], [3.14, 7.277, 5.544], [-0.001, 5.539, 7.083], [4.732, 2.655, 7.991], [1.562, 2.658, 7.994], [4.71, 4.606, 7.433], [3.146, 1.796, 7.392], [1.577, 4.604, 7.432], [6.292, 7.341, 7.441], [1.712, 8.108, 7.841], [4.59, 8.113, 7.857], [1.595, 9.955, 7.565], [4.697, 9.955, 7.569], [0.002, 1.744, 7.329], [3.15, 7.272, 8.813], [3.143, 5.652, 7.8], [3.146, 10.922, 8.214], [6.292, 10.89, 8.202], [6.288, 4.4, 9.788], [4.848, 5.547, 10.707], [3.145, 0.291, 10.087], [6.291, 0.264, 10.085], [1.443, 5.549, 10.702], [3.147, 6.878, 10.955], [6.294, 6.906, 11.593], [4.705, 1.632, 10.846], [1.59, 1.633, 10.845], [1.579, 8.428, 11.437], [4.718, 8.427, 11.436], [6.293, 3.12, 11.453], [3.148, 2.97, 11.601], [3.148, 9.836, 11.769], [6.293, 9.878, 11.768], [4.674, 4.289, 12.444], [1.621, 4.29, 12.442], [4.568, 7.993, 13.493], [1.727, 7.991, 13.493], [6.291, 2.114, 13.315], [3.15, 2.073, 13.388], [1.564, 0.205, 14.412], [4.728, 0.203, 14.414], [6.295, 5.822, 14.697], [3.149, 5.866, 14.666], [6.291, 8.781, 15.562], [4.723, 3.287, 15.551], [3.145, 8.821, 15.676], [1.577, 3.287, 15.55], [6.293, 1.157, 16.531], [4.73, 6.849, 16.826], [3.144, 1.145, 16.532], [1.563, 6.849, 16.827], [6.293, 4.753, 17.874], [4.734, 10.208, 17.916], [3.147, 4.769, 17.81], [1.558, 10.208, 17.917], [6.291, 7.744, 18.914], [4.728, 2.237, 18.681], [3.145, 7.806, 18.912], [1.56, 2.235, 18.683], [6.285, 0.486, 20.226], [4.641, 6.021, 20.273], [3.145, 0.449, 20.193], [1.649, 6.022, 20.274], [6.29, 3.859, 20.851], [4.74, 9.259, 21.113], [3.143, 3.822, 20.706], [1.549, 9.262, 21.116]]}, "structure_relaxed_in_r2scan": {"lattice_angstrom": [[6.291, 0.0, 0.0], [0.0, 10.896, 0.0], [1.571, -2.57, 36.841]], "species": ["Zr", "Zr", "Zr", "Zr", "Cu", "Cu", "Cu", "Cu", "Zr", "Zr", "Zr", "Zr", "Zr", "Zr", "Zr", "Zr", "N", "N", "N", "N", "N", "N", "N", "N", "Ga", "Ga", "Ga", "Ga", "Ga", "Ga", "Ga", "N", "N", "N", "N", "N", "N", "N", "N", "Al", "Al", "Al", "Al", "Al", "Al", "Al", "Al", "N", "N", "N", "N", "N", "N", "N", "N", "Ga", "Ga", "Ga", "Ga", "Ga", "Ga", "Ga", "Ga", "N", "N", "N", "N", "N", "N", "N", "N", "Al", "Al", "Al", "Al", "Al", "Al", "Al", "Al", "N", "N", "N", "N", "N", "N", "N", "N", "Ga", "Ga", "Ga", "Ga", "Ga", "Ga", "Ga", "Ga", "N", "N", "N", "N", "N", "N", "N", "N", "Al", "Al", "Al", "Al", "Al", "Al", "Al", "Al", "N", "N", "N", "N", "N", "N", "N", "N", "Ga", "Ga", "Ga", "Ga", "Ga", "Ga", "Ga", "Ga", "Al", "Al", "Al", "N", "N", "N", "N", "Al", "Al", "N", "N", "N", "N", "Al", "Al", "Al", "Zr", "N", "N", "N", "N", "Zr", "Zr", "Zr", "Zr", "N", "N", "N", "N", "Zr", "Zr", "Zr", "Zr", "Cu", "Cu", "Cu", "Cu", "Zr", "Zr", "Zr", "Zr", "Zr", "Zr", "Zr", "Zr", "Cu", "Cu", "Cu", "Cu", "Zr", "Zr", "Zr", "Zr", "Zr", "Zr", "Zr", "Zr", "Cu", "Cu", "Cu", "Cu", "Zr", "Zr", "Zr", "Zr"], "cartesian_positions_angstrom": [[3.12, 4.84, -15.032], [6.316, 4.839, -15.033], [4.718, 9.804, -14.697], [1.573, 9.994, -14.718], [4.716, 2.776, -14.412], [1.576, 2.58, -14.355], [2.989, 7.649, -14.325], [6.448, 7.648, -14.325], [1.573, 6.304, -12.405], [4.718, 0.969, -12.424], [4.718, 6.351, -12.452], [3.126, 3.627, -12.244], [6.31, 3.627, -12.244], [1.573, 0.902, -12.234], [3.085, 9.163, -12.046], [0.06, 9.163, -12.046], [1.573, 7.972, -10.78], [3.274, 0.083, -10.785], [6.162, 0.083, -10.785], [6.274, 5.449, -10.6], [3.162, 5.449, -10.6], [4.718, 8.174, -10.562], [4.718, 2.743, -10.562], [1.573, 2.722, -10.549], [3.112, 7.278, -9.824], [0.034, 7.278, -9.824], [1.573, 4.554, -9.836], [-0.003, 1.75, -9.838], [3.148, 1.75, -9.838], [4.718, 10.073, -9.808], [4.718, 4.546, -9.824], [3.144, 7.261, -7.895], [0.002, 7.26, -7.895], [4.718, 10.005, -7.892], [6.286, 1.809, -7.902], [3.15, 1.81, -7.902], [1.573, 4.54, -7.899], [4.718, 4.545, -7.886], [1.573, 9.985, -7.768], [1.573, 8.231, -7.319], [3.095, 10.865, -7.319], [0.051, 10.865, -7.319], [4.718, 8.188, -7.325], [1.573, 2.707, -7.326], [4.718, 2.712, -7.318], [3.143, 5.456, -7.304], [6.294, 5.455, -7.304], [-0.014, 0.012, -5.405], [3.16, 0.012, -5.405], [1.573, 2.726, -5.433], [-0.001, 5.446, -5.42], [4.718, 2.73, -5.427], [3.146, 5.446, -5.42], [1.573, 8.151, -5.406], [4.718, 8.172, -5.43], [4.718, 9.996, -4.759], [1.573, 9.99, -4.794], [-0.002, 1.814, -4.762], [4.718, 4.538, -4.762], [3.148, 1.814, -4.762], [1.573, 4.537, -4.762], [0.001, 7.268, -4.76], [3.144, 7.268, -4.761], [4.718, 9.988, -2.798], [1.573, 9.988, -2.798], [0.0, 1.816, -2.798], [4.718, 4.54, -2.798], [3.145, 1.816, -2.798], [1.573, 4.54, -2.798], [0.0, 7.264, -2.798], [3.145, 7.264, -2.798], [0.0, 0.0, -2.226], [3.145, 0.0, -2.226], [1.573, 2.724, -2.226], [0.0, 5.448, -2.226], [4.718, 2.724, -2.226], [3.145, 5.448, -2.226], [1.573, 8.172, -2.226], [4.718, 8.172, -2.226], [0.0, 0.0, -0.334], [3.145, 0.0, -0.334], [1.573, 2.724, -0.334], [0.0, 5.448, -0.334], [4.718, 2.724, -0.334], [3.145, 5.448, -0.334], [1.573, 8.172, -0.334], [4.718, 8.172, -0.334], [4.718, 9.988, 0.334], [1.573, 9.988, 0.334], [0.0, 1.816, 0.334], [4.718, 4.54, 0.334], [3.145, 1.816, 0.334], [1.573, 4.54, 0.334], [0.0, 7.264, 0.334], [3.145, 7.264, 0.334], [4.718, 9.988, 2.3], [1.573, 9.988, 2.3], [0.0, 1.816, 2.3], [4.718, 4.54, 2.3], [3.145, 1.816, 2.3], [1.573, 4.54, 2.3], [0.0, 7.264, 2.3], [3.145, 7.264, 2.3], [0.0, 0.0, 2.872], [3.145, 0.0, 2.872], [1.573, 2.724, 2.872], [0.0, 5.448, 2.872], [4.718, 2.724, 2.872], [3.145, 5.448, 2.872], [1.573, 8.172, 2.872], [4.718, 8.172, 2.872], [0.0, -0.052, 4.762], [3.145, -0.026, 4.769], [1.581, 2.703, 4.727], [0.0, 5.453, 4.903], [4.709, 2.703, 4.727], [3.145, 5.482, 4.764], [1.64, 8.201, 4.769], [4.651, 8.202, 4.769], [4.706, 10.017, 5.526], [1.584, 10.016, 5.526], [-0.0, 1.775, 5.377], [4.614, 4.464, 5.407], [3.145, 1.771, 5.406], [1.677, 4.464, 5.407], [-0.0, 7.439, 5.281], [3.146, 7.257, 5.574], [-0.0, 5.546, 6.987], [4.732, 2.67, 7.919], [1.559, 2.671, 7.919], [4.735, 4.566, 7.388], [3.145, 1.818, 7.31], [1.556, 4.567, 7.388], [6.291, 7.348, 7.22], [1.486, 8.195, 8.043], [4.805, 8.194, 8.044], [1.58, 10.012, 7.518], [4.71, 10.011, 7.518], [0.0, 1.776, 7.254], [3.144, 7.288, 7.609], [3.145, 5.47, 8.456], [3.146, 10.978, 8.149], [6.29, 10.972, 8.135], [6.29, 4.495, 9.482], [4.619, 5.732, 9.999], [3.145, 0.526, 9.959], [6.29, 0.514, 9.936], [1.671, 5.732, 9.999], [3.145, 7.083, 10.96], [6.29, 7.172, 10.776], [4.707, 1.863, 10.765], [1.582, 1.863, 10.765], [1.588, 8.616, 11.111], [4.703, 8.616, 11.111], [6.29, 3.338, 11.225], [3.145, 3.247, 11.381], [3.145, 10.05, 11.551], [6.29, 10.06, 11.495], [4.674, 4.663, 12.098], [1.616, 4.663, 12.098], [4.74, 8.217, 13.148], [1.551, 8.217, 13.148], [6.29, 2.548, 13.151], [3.145, 2.5, 13.235], [1.554, 0.469, 14.019], [4.737, 0.469, 14.02], [6.29, 6.192, 14.265], [3.145, 6.188, 14.306], [6.291, 9.177, 15.3], [4.731, 3.726, 15.252], [3.145, 9.166, 15.258], [1.559, 3.726, 15.252], [6.291, 1.465, 16.063], [4.771, 7.168, 16.426], [3.144, 1.514, 15.971], [1.519, 7.168, 16.425], [6.29, 5.208, 17.561], [4.705, 10.668, 17.545], [3.145, 5.208, 17.46], [1.585, 10.668, 17.546], [6.29, 8.256, 18.492], [4.712, 2.686, 18.25], [3.144, 8.198, 18.508], [1.576, 2.686, 18.251], [6.288, 1.01, 19.873], [4.785, 6.573, 19.994], [3.145, 0.991, 19.874], [1.503, 6.573, 19.995], [6.289, 4.295, 20.414], [4.736, 9.737, 20.711], [3.144, 4.422, 20.284], [1.552, 9.738, 20.713]]}}], "notes_on_the_results": {"notes": ["in cells 1 and 2 one or more of the contact's atoms have at least four N neighbours, as in their nitride, which the mixed layer's thickness can miss; the barrier is that of this reacted interface", "in cells 1 and 2 the two interfaces together hold much more N than the semiconductor's formula gives, as the search could add and remove atoms; a real contact with less N to draw on could have another barrier", "in all of its cells the two crystals have mixed, so the interface isn't abrupt: the barrier there is that of the mixed layer found, and not of the contact's own crystal and face, and the interface energy includes the heat of that reaction, as far as this thin cell and short search let it go", "the search could add or remove atoms at the chemical potentials given, as if from a reservoir, and the interface energy includes what that gained; had the two crystals been their only source, with pure elements left over or the alloy's proportions shifted, the same cells would give 0.15 J/m², or less if those elements reacted in turn"]}, "run_times": ["structure search with the learned potential PET-MAD, 2 runs (192 atoms): 522 to 688 s each on 16 vCPUs (Intel Xeon).", "r²SCAN relaxation in our DFT code, 2 runs (192 atoms): 459 to 828 s each on 16 vCPUs (AMD EPYC).", "r²SCAN single point in our DFT code (192 atoms): 2,176 s on 16 vCPUs (AMD EPYC).", "r²SCAN single point in our DFT code (192 atoms): 317 s on 16 vCPUs (AMD EPYC)."]}